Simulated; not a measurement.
{"formula": "Ba2In3Sn", "space_group": "Pmm2", "property": "relaxed structure and formation energy", "method": {"name": "r²SCAN", "program": "our DFT code", "known_error": "On alloys and other crystals with few anions or none in our tests, it missed measured formation enthalpies by 0.05 eV per atom and volumes by 1.5% on average. Its competing phases and elements may have used any of our builds. Put on one zero, their energies agreed within 0.13 meV per atom in nine of ten, but about one magnetic run in fifty ended in another state."}, "notes": ["A learned potential took the relaxation's first steps, and DFT finished it. No distortion of lower symmetry was looked for, except any that an order of spins or orbitals brings, so the crystal may be unstable against one.", "The values with spin–orbit coupling rest on a further run, with no atom moved. All the others leave it out.", "The hull is built from a list of measured and predicted phases of these elements, in the same method. Most of those were relaxed by a learned potential and then loosely by DFT, which in a few left the potential's cell as it was.", "The states at the Fermi level are averaged over about 0.1 eV.", "A label such as Ba1 counts that element's sites, in the structure's order.", "The formation energy is relative to bcc Ba, tetragonal In and grey Sn.", "r²SCAN puts grey tin, the reference for Sn, about 0.1 eV per atom too far below white tin, the metal (against the real difference in Mehl et al., arXiv:2010.07168). So a metal's formation energy can be about 0.1 eV too high for each Sn atom, as our fit to measured intermetallics also finds, with a wide scatter. That changes its energy above the hull only where elemental Sn is a competing phase."], "structure": {"cell": {"a": 4.893, "b": 5.2, "c": 8.453}, "sites": [["Ba", "1a", 0, 0, 0], ["Ba", "1c", 0.5, 0, 0.4918], ["In", "1b", 0, 0.5, 0.3349], ["In", "1b", 0, 0.5, 0.6663], ["In", "1d", 0.5, 0.5, 0.8235], ["Sn", "1d", 0.5, 0.5, 0.1597]], "relaxed_in": "r²SCAN", "before_relaxation": {"source": "a calculated one from the Alexandria database", "space_group": "Pmm2", "cell": {"a": 4.964, "b": 5.156, "c": 8.531}, "sites": [["Ba", "1a", 0, 0, 0], ["Ba", "1c", 0.5, 0, 0.4907], ["In", "1b", 0, 0.5, 0.3335], ["In", "1b", 0, 0.5, 0.6658], ["In", "1d", 0.5, 0.5, 0.823], ["Sn", "1d", 0.5, 0.5, 0.1594]]}}, "values": {"formation_energy_eV_per_atom": -0.646, "energy_above_hull_meV_per_atom": 32, "cohesive_energy_eV_per_atom": 3.07, "band_gap_eV": 0.0, "states_at_fermi_level_per_eV_per_atom": 0.39, "unenhanced_sommerfeld_coefficient_mJ_per_K2_per_mol_of_atoms": 0.92, "density_g_per_cm3": 5.7, "volume_Å3_per_atom": 35.85, "magnetic_order": "none", "formation_energy_with_spin_orbit_eV_per_atom": -0.652, "band_gap_with_spin_orbit_eV": 0.0, "states_at_fermi_level_with_spin_orbit_per_eV_per_atom": 0.39, "dimensions_of_bonding": 3, "is_polar": true, "nearest_neighbours_Å": {"In–In": 2.78, "In–Sn": 2.84, "Ba–In": 3.81, "Ba–Sn": 3.82}, "neighbours": {"Ba1": "4 Sn at 3.82 Å and 8 In (4 at 3.84 and 4 at 3.87 Å)", "Ba2": "10 In (4 at 3.81, 2 at 3.82 and 4 at 3.86 Å) and 2 Sn at 3.83 Å", "In1": "1 In at 2.80 Å, 2 Sn at 2.86 Å and 6 Ba (4 at 3.81 and 2 at 3.84 Å)", "In2": "3 In (2 at 2.78 and 1 at 2.80 Å) and 6 Ba (2 at 3.84 and 4 at 3.86 Å)", "In3": "2 In at 2.78 Å, 1 Sn at 2.84 Å and 6 Ba (2 at 3.82 and 4 at 3.87 Å)", "Sn": "3 In (1 at 2.84 and 2 at 2.86 Å) and 6 Ba (4 at 3.82 and 2 at 3.83 Å)"}, "lowest_mixture_of_other_formulas": [{"formula": "BaIn2", "space_group": "Imma", "share_of_atoms": 0.5, "formation_energy_eV_per_atom": -0.655, "structure_is_from": "the Materials Project"}, {"formula": "BaInSn", "space_group": "P6_3/mmc", "share_of_atoms": 0.5, "formation_energy_eV_per_atom": -0.702, "structure_is_from": "OQMD"}], "energy_above_that_mixture_meV_per_atom": 32}, "repeats": [{"of": "relaxation and ground state", "report": ["VASP relaxed Ba₂In₃Sn again in r²SCAN, from our DFT code's structure but with its own starting spins, with VASP's own PAW files and energies of the elements. Our DFT code's values are in brackets.", "It has space group Pmm2, with a = 4.894 Å (4.893 Å), b = 5.204 Å (5.200 Å), c = 8.454 Å (8.453 Å), and no atom shifted by more than 0.003 Å within the cell.", "Formation energy: −0.646 eV per atom (−0.646).", "Volume: 35.89 Å³ per atom (35.85).", "Gap: 0.00 eV (0.00)."], "run_times": {"this_calculation": ["The learned potential PET-OMat, finite-difference Hessian to precondition DFT's relaxation, 2 runs (6 atoms): 8 to 10 s each on 4 vCPUs (AMD EPYC)."]}}], "notes_on_the_results": {"notes": ["Another structure of this formula, one from Alexandria in space group Cm, lies 12 meV per atom above the crystal.", "No lower state came from starting with parallel or opposed spins."]}, "run_times": {"relaxation_and_ground_state": ["The learned potential PET-MAD, first guess at the structure, which DFT may not use (6 atoms): 11 s on 4 vCPUs (AMD EPYC).", "Our DFT code, r²SCAN single point, 7 runs (6 atoms): from 16 s (150 k-points, light settings) to 35 s (150 k-points, spin-polarised, light settings) on 4 vCPUs (Intel Xeon), summing to 2.5 min.", "Our DFT code, r²SCAN single point, 4 runs (12 atoms, spin-polarised, light settings): from 11 s to 16 s (both of those: 96 k-points) on 16 vCPUs (AMD EPYC), summing to 53 s.", "Our DFT code, r²SCAN relaxation (6 atoms, 180 k-points, 6 steps): 61 s on 4 vCPUs (Intel Xeon).", "Our DFT code, r²SCAN relaxation (6 atoms, 392 k-points, 4 steps): 18 s on 16 vCPUs (Intel Xeon).", "Our DFT code, r²SCAN single point with band energies (6 atoms, 192 k-points, bands at 205 k-points): 11 s on 16 vCPUs (AMD EPYC).", "Our DFT code, r²SCAN single point with density of states (6 atoms, 108 k-points, 864-point k-mesh for the density of states): 60 s on 4 vCPUs (Intel Xeon).", "Our DFT code, r²SCAN+SOC single point with density of states (6 atoms, 108 k-points, 864-point k-mesh for the density of states): 23 s on 16 vCPUs (AMD EPYC).", "Together these used 47 vCPU-minutes."]}}